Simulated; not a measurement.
{"series": "ZrO2 with 2 X on cation sites and 2 Cl on anion sites, in a cell of 32 formula units, stress-free", "what_changes": "the element X", "about": "These values are gathered from the members' own records, and the series may have further members that aren't given here. A pair of members is compared in the methods that have both. The methods disagree on it if two put it in opposite orders, each by more than any stated margin, and it's otherwise too close to tell if one is within that margin. Signs are counted likewise. A percentage is null where the mean size is within the margin. Agreement between methods doesn't show that they're right.", "quantities": [{"quantity": "the monoclinic (P2₁/c) phase's energy over the polar phase's, in meV per formula unit", "methods_and_checks": ["DFT, from structures that the learned potential PET-MAD proposed. Each semilocal functional has its own relaxations, and any other method is a single point on those of r²SCAN+rVV10. The nearest checks against measurements follow, for r²SCAN+rVV10. The tetragonal phase's energy over the monoclinic's at 0 K, against the heats of that change in hot HfO2 and ZrO2: 28% too high on 2 values (mark 30%); the change is 98% off. This missed our marks. Whether the dopants with which one lab found a high remanent polarisation (Y, La, Sr, Ba, Nd, Sm and Er) favour polar over monoclinic HfO2, at 6.25%, more than those with a low one (Al, Ga, In, Mg, Co and Ni): 42 of 42 pairs go the right way. This met our marks. The order within either group wasn't tested. Which way HfO2's phases move with more Y, Sr, Ba, Mg or Ce, against experiment: 5 of 6 go the right way. This met our marks. The wrong one is Mg's."], "members": [{"member": "Al", "r²SCAN+rVV10": -29.4, "r²SCAN": -43.0, "PBEsol": -45.7, "LDA": -35.0, "HSE06": -56.1}, {"member": "Sc", "r²SCAN+rVV10": -42.2, "r²SCAN": -53.6, "PBEsol": -56.5, "LDA": -46.9, "HSE06": -62.5}, {"member": "Y", "r²SCAN+rVV10": -42.1, "r²SCAN": -53.4, "PBEsol": -56.1, "LDA": -46.3, "HSE06": -62.4}, {"member": "La", "r²SCAN+rVV10": -33.0, "r²SCAN": -44.0, "PBEsol": -46.7, "LDA": -36.7, "HSE06": -53.7}], "agreement": {"margin": 2.0, "all methods": {"on_each_member's_sign": {"agree": 4, "disagree": 0}, "on_each_pair's_order": {"agree": 4, "disagree": 1, "too_close_to_tell": 1}}, "r²SCAN against r²SCAN+rVV10": {"on_each_member's_sign": {"agree": 4, "disagree": 0}, "on_each_pair's_order": {"agree": 4, "disagree": 0, "too_close_to_tell": 2}, "mean_difference": -11.8, "mean_absolute_difference_as_percent_of_the_mean_size": 32.2, "mean_absolute_difference_in_changes_between_members_as_percent_of_their_mean_size": 16.6}, "PBEsol against r²SCAN+rVV10": {"on_each_member's_sign": {"agree": 4, "disagree": 0}, "on_each_pair's_order": {"agree": 4, "disagree": 0, "too_close_to_tell": 2}, "mean_difference": -14.6, "mean_absolute_difference_as_percent_of_the_mean_size": 39.7, "mean_absolute_difference_in_changes_between_members_as_percent_of_their_mean_size": 17.1}, "LDA against r²SCAN+rVV10": {"on_each_member's_sign": {"agree": 4, "disagree": 0}, "on_each_pair's_order": {"agree": 4, "disagree": 0, "too_close_to_tell": 2}, "mean_difference": -4.55, "mean_absolute_difference_as_percent_of_the_mean_size": 12.4, "mean_absolute_difference_in_changes_between_members_as_percent_of_their_mean_size": 13.1}, "HSE06 against r²SCAN+rVV10": {"on_each_member's_sign": {"agree": 4, "disagree": 0}, "on_each_pair's_order": {"agree": 4, "disagree": 1, "too_close_to_tell": 1}, "mean_difference": -22.0, "mean_absolute_difference_as_percent_of_the_mean_size": 60.0, "mean_absolute_difference_in_changes_between_members_as_percent_of_their_mean_size": 41.3}}}, {"quantity": "the tetragonal (P4₂/nmc) phase's energy over the polar phase's, in meV per formula unit", "methods_and_checks": ["DFT, from structures that the learned potential PET-MAD proposed. Each semilocal functional has its own relaxations, and any other method is a single point on those of r²SCAN+rVV10. The nearest checks against measurements follow, for r²SCAN+rVV10. The tetragonal phase's energy over the monoclinic's at 0 K, against the heats of that change in hot HfO2 and ZrO2: 28% too high on 2 values (mark 30%); the change is 98% off. This missed our marks. Whether the dopants with which one lab found a high remanent polarisation (Y, La, Sr, Ba, Nd, Sm and Er) favour polar over monoclinic HfO2, at 6.25%, more than those with a low one (Al, Ga, In, Mg, Co and Ni): 42 of 42 pairs go the right way. This met our marks. The order within either group wasn't tested. Which way HfO2's phases move with more Y, Sr, Ba, Mg or Ce, against experiment: 5 of 6 go the right way. This met our marks. The wrong one is Mg's."], "members": [{"member": "Al", "r²SCAN+rVV10": 1.9, "r²SCAN": 5.2, "PBEsol": 4.3, "LDA": -9.5, "HSE06": 7.9}, {"member": "Sc", "note": "Its own record lists a doubt. The cell that is listed as tetragonal is so only on average. It has distorted with the cell's own period, and only 67% of the Hf and Zr that could have eight bonds keep them. An undistorted tetragonal phase would lie higher.", "r²SCAN+rVV10": 31.9, "r²SCAN": 28.9, "PBEsol": 28.9, "LDA": 23.5, "HSE06": 29.7}, {"member": "Y", "r²SCAN+rVV10": 30.9, "r²SCAN": 28.5, "PBEsol": 27.3, "LDA": 20.8, "HSE06": 29.1}, {"member": "La", "note": "Its own record lists a doubt. The cell that is listed as tetragonal is so only on average. It has distorted with the cell's own period, and only 37% of the Hf and Zr that could have eight bonds keep them. An undistorted tetragonal phase would lie higher.", "r²SCAN+rVV10": 18.3, "r²SCAN": 16.0, "PBEsol": 12.8, "LDA": 8.3, "HSE06": 12.2}], "agreement": {"margin": 2.0, "all methods": {"on_each_member's_sign": {"agree": 3, "disagree": 1}, "on_each_pair's_order": {"agree": 5, "disagree": 0, "too_close_to_tell": 1}}, "r²SCAN against r²SCAN+rVV10": {"on_each_member's_sign": {"agree": 3, "disagree": 0, "too_close_to_tell": 1}, "on_each_pair's_order": {"agree": 5, "disagree": 0, "too_close_to_tell": 1}, "mean_difference": -1.1, "mean_absolute_difference_as_percent_of_the_mean_size": 13.3, "mean_absolute_difference_in_changes_between_members_as_percent_of_their_mean_size": 18.5}, "PBEsol against r²SCAN+rVV10": {"on_each_member's_sign": {"agree": 3, "disagree": 0, "too_close_to_tell": 1}, "on_each_pair's_order": {"agree": 5, "disagree": 0, "too_close_to_tell": 1}, "mean_difference": -2.42, "mean_absolute_difference_as_percent_of_the_mean_size": 17.5, "mean_absolute_difference_in_changes_between_members_as_percent_of_their_mean_size": 23.7}, "LDA against r²SCAN+rVV10": {"on_each_member's_sign": {"agree": 3, "disagree": 0, "too_close_to_tell": 1}, "on_each_pair's_order": {"agree": 5, "disagree": 0, "too_close_to_tell": 1}, "mean_difference": -9.97, "mean_absolute_difference_as_percent_of_the_mean_size": 48.1, "mean_absolute_difference_in_changes_between_members_as_percent_of_their_mean_size": 8.9}, "HSE06 against r²SCAN+rVV10": {"on_each_member's_sign": {"agree": 3, "disagree": 0, "too_close_to_tell": 1}, "on_each_pair's_order": {"agree": 5, "disagree": 0, "too_close_to_tell": 1}, "mean_difference": -1.02, "mean_absolute_difference_as_percent_of_the_mean_size": 19.4, "mean_absolute_difference_in_changes_between_members_as_percent_of_their_mean_size": 35.8}}}, {"quantity": "the polar phase's gap, in eV", "methods_and_checks": ["DFT, from structures that the learned potential PET-MAD proposed. Each semilocal functional has its own relaxations, and any other method is a single point on those of r²SCAN+rVV10. The gap counts a defect's level. The nearest checks against measurements follow. The HSE06 gap, against a film of Hf0.5Zr0.5O2: 6% too high on 1 value (mark 10%). This met our marks."], "members": [{"member": "Al", "r²SCAN+rVV10": 4.31, "r²SCAN": 4.33, "PBEsol": 3.79, "LDA": 3.78, "HSE06": 5.41}, {"member": "Sc", "r²SCAN+rVV10": 4.27, "r²SCAN": 4.27, "PBEsol": 3.75, "LDA": 3.77, "HSE06": 5.38}, {"member": "Y", "r²SCAN+rVV10": 4.29, "r²SCAN": 4.3, "PBEsol": 3.77, "LDA": 3.78, "HSE06": 5.39}, {"member": "La", "r²SCAN+rVV10": 4.2, "r²SCAN": 4.21, "PBEsol": 3.68, "LDA": 3.69, "HSE06": 5.3}], "agreement": {"margin": 0.03, "all methods": {"on_each_member's_sign": {"agree": 4, "disagree": 0}, "on_each_pair's_order": {"agree": 3, "disagree": 0, "too_close_to_tell": 3}}, "r²SCAN against r²SCAN+rVV10": {"on_each_member's_sign": {"agree": 4, "disagree": 0}, "on_each_pair's_order": {"agree": 4, "disagree": 0, "too_close_to_tell": 2}, "mean_difference": 0.01, "mean_absolute_difference_as_percent_of_the_mean_size": 0.2, "mean_absolute_difference_in_changes_between_members_as_percent_of_their_mean_size": 17.1}, "PBEsol against r²SCAN+rVV10": {"on_each_member's_sign": {"agree": 4, "disagree": 0}, "on_each_pair's_order": {"agree": 4, "disagree": 0, "too_close_to_tell": 2}, "mean_difference": -0.52, "mean_absolute_difference_as_percent_of_the_mean_size": 12.2, "mean_absolute_difference_in_changes_between_members_as_percent_of_their_mean_size": 0.0}, "LDA against r²SCAN+rVV10": {"on_each_member's_sign": {"agree": 4, "disagree": 0}, "on_each_pair's_order": {"agree": 3, "disagree": 0, "too_close_to_tell": 3}, "mean_difference": -0.512, "mean_absolute_difference_as_percent_of_the_mean_size": 12.0, "mean_absolute_difference_in_changes_between_members_as_percent_of_their_mean_size": 25.7}, "HSE06 against r²SCAN+rVV10": {"on_each_member's_sign": {"agree": 4, "disagree": 0}, "on_each_pair's_order": {"agree": 3, "disagree": 0, "too_close_to_tell": 3}, "mean_difference": 1.1, "mean_absolute_difference_as_percent_of_the_mean_size": 25.8, "mean_absolute_difference_in_changes_between_members_as_percent_of_their_mean_size": 8.6}}}, {"quantity": "the barrier to uniform reversal by the tetragonal structure, in meV per formula unit", "methods_and_checks": ["DFT, from structures that the learned potential PET-MAD proposed. Each semilocal functional has its own relaxations, and any other method is a single point on those of r²SCAN+rVV10. A barrier is its top over the starting state, so it leaves out the larger climb from any lower structure on the way. Barriers have no measured values. The nearest checks against measurements follow, for r²SCAN+rVV10. The steepest slope of a uniform reversal's energy against its polarisation, on the route where it's least, against the coercive fields along c of (111) HfO2 films with Ce, Y or Zr: 7.7 times as large on 5 values (mark 50%). This missed our marks. Films switch by nuclei and moving walls."], "members": [{"member": "Al", "note": "No value, as the reversed state relaxed to a structure nearer to the tetragonal phase."}, {"member": "Sc", "r²SCAN+rVV10": 64.2, "r²SCAN": 61.5, "PBEsol": 59.6, "LDA": 54.8, "HSE06": 61.6}, {"member": "Y", "r²SCAN+rVV10": 68.2, "r²SCAN": 65.0, "PBEsol": 63.0, "LDA": 57.8, "HSE06": 65.4}, {"member": "La", "r²SCAN+rVV10": 73.8, "r²SCAN": 67.9, "PBEsol": 66.7, "LDA": 66.3, "HSE06": 67.3}], "agreement": {"margin": 2.0, "all methods": {"on_each_member's_sign": {"agree": 3, "disagree": 0}, "on_each_pair's_order": {"agree": 2, "disagree": 0, "too_close_to_tell": 1}}, "r²SCAN against r²SCAN+rVV10": {"on_each_member's_sign": {"agree": 3, "disagree": 0}, "on_each_pair's_order": {"agree": 3, "disagree": 0}, "mean_difference": -3.93, "mean_absolute_difference_as_percent_of_the_mean_size": 5.7, "mean_absolute_difference_in_changes_between_members_as_percent_of_their_mean_size": 33.3}, "PBEsol against r²SCAN+rVV10": {"on_each_member's_sign": {"agree": 3, "disagree": 0}, "on_each_pair's_order": {"agree": 3, "disagree": 0}, "mean_difference": -5.63, "mean_absolute_difference_as_percent_of_the_mean_size": 8.2, "mean_absolute_difference_in_changes_between_members_as_percent_of_their_mean_size": 26.0}, "LDA against r²SCAN+rVV10": {"on_each_member's_sign": {"agree": 3, "disagree": 0}, "on_each_pair's_order": {"agree": 3, "disagree": 0}, "mean_difference": -9.1, "mean_absolute_difference_as_percent_of_the_mean_size": 13.2, "mean_absolute_difference_in_changes_between_members_as_percent_of_their_mean_size": 30.2}, "HSE06 against r²SCAN+rVV10": {"on_each_member's_sign": {"agree": 3, "disagree": 0}, "on_each_pair's_order": {"agree": 2, "disagree": 0, "too_close_to_tell": 1}, "mean_difference": -3.97, "mean_absolute_difference_as_percent_of_the_mean_size": 5.8, "mean_absolute_difference_in_changes_between_members_as_percent_of_their_mean_size": 40.6}}}, {"quantity": "the barrier to uniform reversal across the cation planes, in meV per formula unit", "methods_and_checks": ["DFT, from structures that the learned potential PET-MAD proposed. Each semilocal functional has its own relaxations, and any other method is a single point on those of r²SCAN+rVV10. A barrier is its top over the starting state, so it leaves out the larger climb from any lower structure on the way. Barriers have no measured values. The nearest checks against measurements follow, for r²SCAN+rVV10. The steepest slope of a uniform reversal's energy against its polarisation, on the route where it's least, against the coercive fields along c of (111) HfO2 films with Ce, Y or Zr: 7.7 times as large on 5 values (mark 50%). This missed our marks. Films switch by nuclei and moving walls."], "members": [{"member": "Al", "r²SCAN+rVV10": 119.6, "r²SCAN": 136.7, "PBEsol": 123.2, "LDA": 114.4, "HSE06": 153.8}, {"member": "Sc", "r²SCAN+rVV10": 107.9, "r²SCAN": 118.0, "PBEsol": 111.7, "LDA": 109.6, "HSE06": 136.1}, {"member": "Y", "r²SCAN+rVV10": 106.3, "r²SCAN": 116.5, "PBEsol": 110.0, "LDA": 108.3, "HSE06": 134.1}, {"member": "La", "r²SCAN+rVV10": 106.9, "r²SCAN": 114.9, "PBEsol": 107.4, "LDA": 107.3, "HSE06": 130.2}], "agreement": {"margin": 2.0, "all methods": {"on_each_member's_sign": {"agree": 4, "disagree": 0}, "on_each_pair's_order": {"agree": 3, "disagree": 0, "too_close_to_tell": 3}}, "r²SCAN against r²SCAN+rVV10": {"on_each_member's_sign": {"agree": 4, "disagree": 0}, "on_each_pair's_order": {"agree": 3, "disagree": 0, "too_close_to_tell": 3}, "mean_difference": 11.3, "mean_absolute_difference_as_percent_of_the_mean_size": 10.3, "mean_absolute_difference_in_changes_between_members_as_percent_of_their_mean_size": 67.0}, "PBEsol against r²SCAN+rVV10": {"on_each_member's_sign": {"agree": 4, "disagree": 0}, "on_each_pair's_order": {"agree": 3, "disagree": 0, "too_close_to_tell": 3}, "mean_difference": 2.9, "mean_absolute_difference_as_percent_of_the_mean_size": 2.6, "mean_absolute_difference_in_changes_between_members_as_percent_of_their_mean_size": 24.4}, "LDA against r²SCAN+rVV10": {"on_each_member's_sign": {"agree": 4, "disagree": 0}, "on_each_pair's_order": {"agree": 3, "disagree": 0, "too_close_to_tell": 3}, "mean_difference": -0.275, "mean_absolute_difference_as_percent_of_the_mean_size": 2.1, "mean_absolute_difference_in_changes_between_members_as_percent_of_their_mean_size": 56.0}, "HSE06 against r²SCAN+rVV10": {"on_each_member's_sign": {"agree": 4, "disagree": 0}, "on_each_pair's_order": {"agree": 3, "disagree": 0, "too_close_to_tell": 3}, "mean_difference": 28.4, "mean_absolute_difference_as_percent_of_the_mean_size": 25.8, "mean_absolute_difference_in_changes_between_members_as_percent_of_their_mean_size": 80.9}}}, {"quantity": "the barrier on the lowest free path found, in meV per formula unit", "methods_and_checks": ["DFT, from structures that the learned potential PET-MAD proposed. Each semilocal functional has its own relaxations, and any other method is a single point on those of r²SCAN+rVV10. A barrier is its top over the starting state, so it leaves out the larger climb from any lower structure on the way. On a free path the rows of atoms needn't reverse in step, so its barrier depends on the cell's size. The main method is r²SCAN+rVV10. The other methods have only the saddle that is highest in the main one. Barriers have no measured values. The nearest checks against measurements follow, for r²SCAN+rVV10. The steepest slope of a uniform reversal's energy against its polarisation, on the route where it's least, against the coercive fields along c of (111) HfO2 films with Ce, Y or Zr: 7.7 times as large on 5 values (mark 50%). This missed our marks. Films switch by nuclei and moving walls."], "members": [{"member": "Al", "note": "Not every route had a reversed state to search towards.", "r²SCAN+rVV10": 52.4, "r²SCAN": 61.5, "PBEsol": 50.6, "LDA": 46.2, "HSE06": 70.3}, {"member": "Sc", "r²SCAN+rVV10": 38.8, "r²SCAN": 43.2, "PBEsol": 39.1, "LDA": 38.4, "HSE06": 49.4}, {"member": "Y", "r²SCAN+rVV10": 38.4, "r²SCAN": 42.8, "PBEsol": 39.1, "LDA": 38.2, "HSE06": 49.0}, {"member": "La", "note": "Not every route had a reversed state to search towards. Its own record lists a doubt. r²SCAN+rVV10 found no saddle near the free path's top, which was only relaxed across PET-MAD's path, and wasn't relaxed in other functionals. The free path's top lies at 1.79 eV a cell in PET-MAD and 1.53 in r²SCAN+rVV10, where an atom has moved 0.94 Å from the path. So the search is a poor guide here, and it wasn't tested that this saddle still joins the two states.", "r²SCAN+rVV10": 47.5, "HSE06": 58.7}], "agreement": {"margin": 2.0, "all methods": {"on_each_member's_sign": {"agree": 4, "disagree": 0}, "on_each_pair's_order": {"agree": 5, "disagree": 0, "too_close_to_tell": 1}}, "HSE06 against r²SCAN+rVV10": {"on_each_member's_sign": {"agree": 4, "disagree": 0}, "on_each_pair's_order": {"agree": 5, "disagree": 0, "too_close_to_tell": 1}, "mean_difference": 12.6, "mean_absolute_difference_as_percent_of_the_mean_size": 28.4, "mean_absolute_difference_in_changes_between_members_as_percent_of_their_mean_size": 44.4}, "r²SCAN against r²SCAN+rVV10": {"on_each_member's_sign": {"agree": 3, "disagree": 0}, "on_each_pair's_order": {"agree": 2, "disagree": 0, "too_close_to_tell": 1}, "mean_difference": 5.97, "mean_absolute_difference_as_percent_of_the_mean_size": 13.8, "mean_absolute_difference_in_changes_between_members_as_percent_of_their_mean_size": 33.6}, "PBEsol against r²SCAN+rVV10": {"on_each_member's_sign": {"agree": 3, "disagree": 0}, "on_each_pair's_order": {"agree": 2, "disagree": 0, "too_close_to_tell": 1}, "mean_difference": -0.267, "mean_absolute_difference_as_percent_of_the_mean_size": 2.2, "mean_absolute_difference_in_changes_between_members_as_percent_of_their_mean_size": 17.9}, "LDA against r²SCAN+rVV10": {"on_each_member's_sign": {"agree": 3, "disagree": 0}, "on_each_pair's_order": {"agree": 2, "disagree": 0, "too_close_to_tell": 1}, "mean_difference": -2.27, "mean_absolute_difference_as_percent_of_the_mean_size": 5.2, "mean_absolute_difference_in_changes_between_members_as_percent_of_their_mean_size": 42.9}}}, {"quantity": "the polarisation that reverses by the tetragonal structure, in μC/cm²", "methods_and_checks": ["DFT, from structures that the learned potential PET-MAD proposed. Each semilocal functional has its own relaxations, and any other method is a single point on those of r²SCAN+rVV10. The nearest checks against measurements follow, for r²SCAN+rVV10. The polarisation by the tetragonal route, against spontaneous ones inferred from Y-doped HfO2 films: 12% off on 3 values (mark 20%). This met our marks. That polarisation, against √3 times the remanent one of (111) HfO2 films with Ce, Y or Zr: 2.1 times as large on 5 values (mark 20%); the changes are 46% off; 2 of 2 go the right way. This missed our marks. A remanent value counts only the part of a film that is polar and switches."], "members": [{"member": "Al", "note": "No value, as the reversed state relaxed to a structure nearer to the tetragonal phase."}, {"member": "Sc", "r²SCAN+rVV10": 51.3, "r²SCAN": 49.1, "PBEsol": 52.1, "LDA": 54.3}, {"member": "Y", "r²SCAN+rVV10": 51.4, "r²SCAN": 49.1, "PBEsol": 52.0, "LDA": 54.4}, {"member": "La", "r²SCAN+rVV10": 51.0, "r²SCAN": 48.5, "PBEsol": 51.2, "LDA": 53.5}], "agreement": {"margin": 0.3, "all methods": {"on_each_member's_sign": {"agree": 3, "disagree": 0}, "on_each_pair's_order": {"agree": 1, "disagree": 0, "too_close_to_tell": 2}}, "r²SCAN against r²SCAN+rVV10": {"on_each_member's_sign": {"agree": 3, "disagree": 0}, "on_each_pair's_order": {"agree": 1, "disagree": 0, "too_close_to_tell": 2}, "mean_difference": -2.33, "mean_absolute_difference_as_percent_of_the_mean_size": 4.6, "mean_absolute_difference_in_changes_between_members_as_percent_of_their_mean_size": null}, "PBEsol against r²SCAN+rVV10": {"on_each_member's_sign": {"agree": 3, "disagree": 0}, "on_each_pair's_order": {"agree": 1, "disagree": 0, "too_close_to_tell": 2}, "mean_difference": 0.533, "mean_absolute_difference_as_percent_of_the_mean_size": 1.0, "mean_absolute_difference_in_changes_between_members_as_percent_of_their_mean_size": null}, "LDA against r²SCAN+rVV10": {"on_each_member's_sign": {"agree": 3, "disagree": 0}, "on_each_pair's_order": {"agree": 1, "disagree": 0, "too_close_to_tell": 2}, "mean_difference": 2.83, "mean_absolute_difference_as_percent_of_the_mean_size": 5.5, "mean_absolute_difference_in_changes_between_members_as_percent_of_their_mean_size": null}}}, {"quantity": "the polarisation that reverses across the cation planes, in μC/cm²", "methods_and_checks": ["DFT, from structures that the learned potential PET-MAD proposed. Each semilocal functional has its own relaxations, and any other method is a single point on those of r²SCAN+rVV10. The nearest checks against measurements follow, for r²SCAN+rVV10. The polarisation by the tetragonal route, against spontaneous ones inferred from Y-doped HfO2 films: 12% off on 3 values (mark 20%). This met our marks. That polarisation, against √3 times the remanent one of (111) HfO2 films with Ce, Y or Zr: 2.1 times as large on 5 values (mark 20%); the changes are 46% off; 2 of 2 go the right way. This missed our marks. A remanent value counts only the part of a film that is polar and switches."], "members": [{"member": "Al", "r²SCAN+rVV10": 73.7, "r²SCAN": 76.2, "PBEsol": 73.0, "LDA": 71.7}, {"member": "Sc", "r²SCAN+rVV10": 62.4, "r²SCAN": 64.0, "PBEsol": 62.2, "LDA": 61.8}, {"member": "Y", "r²SCAN+rVV10": 62.1, "r²SCAN": 63.7, "PBEsol": 62.1, "LDA": 61.8}, {"member": "La", "r²SCAN+rVV10": 61.5, "r²SCAN": 63.3, "PBEsol": 61.8, "LDA": 61.4}], "agreement": {"margin": 0.3, "all methods": {"on_each_member's_sign": {"agree": 4, "disagree": 0}, "on_each_pair's_order": {"agree": 4, "disagree": 0, "too_close_to_tell": 2}}, "r²SCAN against r²SCAN+rVV10": {"on_each_member's_sign": {"agree": 4, "disagree": 0}, "on_each_pair's_order": {"agree": 5, "disagree": 0, "too_close_to_tell": 1}, "mean_difference": 1.88, "mean_absolute_difference_as_percent_of_the_mean_size": 2.9, "mean_absolute_difference_in_changes_between_members_as_percent_of_their_mean_size": 7.9}, "PBEsol against r²SCAN+rVV10": {"on_each_member's_sign": {"agree": 4, "disagree": 0}, "on_each_pair's_order": {"agree": 4, "disagree": 0, "too_close_to_tell": 2}, "mean_difference": -0.15, "mean_absolute_difference_as_percent_of_the_mean_size": 0.5, "mean_absolute_difference_in_changes_between_members_as_percent_of_their_mean_size": 8.7}, "LDA against r²SCAN+rVV10": {"on_each_member's_sign": {"agree": 4, "disagree": 0}, "on_each_pair's_order": {"agree": 5, "disagree": 0, "too_close_to_tell": 1}, "mean_difference": -0.75, "mean_absolute_difference_as_percent_of_the_mean_size": 1.2, "mean_absolute_difference_in_changes_between_members_as_percent_of_their_mean_size": 16.3}}}]}